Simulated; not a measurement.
{"formula": "FePd2Se2", "space_group": "Ibam", "property": "plasma frequency and Fermi velocity", "method": {"name": "r²SCAN", "program": "The DFT code and BoltzTraP2 26.3.1", "known_error": "In our tests on 28 metals, its plasma frequencies missed the measured ones by 13% in the median and were mostly too high, most of all in the magnets Fe and FeSn, at 1.7 and 2.6 times the measured."}, "notes": ["BoltzTraP2 interpolated the bands from 2718 irreducible k-points. The sums over the Fermi surface are at 300 K, without spin–orbit coupling, averaged over magnetic domains. The plasma frequency is Drude's, unscreened. All electrons are taken to have one mean free path λ, which isn't calculated. Correlations that make electrons heavier are left out.", "These are the figures of the magnetic order that is given, and can change much with that order.", "The remaining notes are on the crystal's structure and ground state.", "r²SCAN can give a metal moments that are too large, or that the real one lacks, and can choose the wrong order."], "caution": "The crystal's structure or ground state is in some doubt; see the notes after the results.", "values": {"plasma_frequency_eV": 1.96, "rms_fermi_velocity_1e5_m_per_s": 2.29, "resistivity_times_mean_free_path_1e-16_ohm_m2": 31.9, "lowest_plasma_frequency_eV": 1.9, "highest_plasma_frequency_eV": 1.99, "resistivity_times_mean_free_path_along_best_axis_1e-16_ohm_m2": 31.8, "resistivity_times_mean_free_path_along_worst_axis_1e-16_ohm_m2": 32.0}, "structure": {"cell": {"a": 6.147, "b": 10.888, "c": 4.985}, "sites": [["Fe", "4a", 0, 0, 0.25], ["Pd", "8j", 0.1249, 0.3907, 0], ["Se", "8j", 0.2185, 0.1453, 0]], "relaxed_in": "r²SCAN", "starting_structure": "a calculated one from the Materials Project"}, "ground_state": {"method": "r²SCAN", "program": "dft", "energy_above_hull_meV_per_atom": 90, "magnetic_order": "antiferromagnetic"}, "notes_on_the_results": {"notes": ["The plasma frequency is 1.99 eV along c, 1.98 along b and 1.90 along a, with a root mean square of 1.96. On their own k-mesh, these sums have 0.47 states per eV and atom at the Fermi level.", "The resistivity times λ is 31.8 × 10⁻¹⁶ Ω m² along b, 31.8 along a and 32.0 along c, with a harmonic mean of 31.9.", "The remaining notes are on the crystal's structure and ground state.", "In its magnetic order, a distortion strains the crystal by up to 0.5% and shifts atoms by up to 0.06 Å, which is averaged out in the structure that is given."]}, "run_times": {"this_property": ["r²SCAN single point with band energies, 16 runs (20 atoms, 320 k-points, spin-polarised): from 1.7 min (bands at 123 k-points) to 5.8 min (bands at 339 k-points) on 16 vCPUs, summing to 38 min.", "BoltzTraP2, band interpolation and Boltzmann transport, 4 runs (20 atoms, 16 bands): from 3 s (123 irreducible k-points) to 43 s (2,718 irreducible k-points) on 4 vCPUs (AMD EPYC), summing to 58 s.", "Together these used 10 vCPU-hours."]}}